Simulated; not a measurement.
{"formula": "Y2MgZn4", "space_group": "C2/m", "property": "relaxed structure and formation energy", "method": {"name": "r²SCAN", "program": "dft", "known_error": "On alloys and other crystals with few anions or none in our tests, it missed measured formation enthalpies by 0.05 eV per atom and volumes by 1.5% on average. Its competing phases and elements may have used any of our builds. Put on one zero, their energies agreed within 0.13 meV per atom in nine of ten, but about one magnetic run in fifty ended in another state."}, "notes": ["A learned potential took the relaxation's first steps, and DFT finished it. No distortion of lower symmetry was looked for, except any that an order of spins or orbitals brings, so the crystal may be unstable against one.", "The hull is built from a list of measured and predicted phases of these elements, in the same method. Most of those were relaxed by a learned potential and then loosely by DFT, which in a few left the potential's cell as it was.", "In our tests the cohesive energies of 22 transition metals missed by 0.4 eV per atom on average, and a compound carries its elements' errors in proportion.", "The states at the Fermi level are averaged over about 0.1 eV.", "A label such as Zn1 counts that element's sites, in the structure's order.", "The formation energy is relative to hcp Y (ferromagnetic in r²SCAN, unlike the real metal; the moments lower that metal by about 40 meV per Y atom), hcp Mg and hcp Zn.", "Our list of phases has no other structure of this formula, so none was compared."], "values": {"formation_energy_eV_per_atom": -0.365, "energy_above_hull_meV_per_atom": 35, "cohesive_energy_eV_per_atom": 2.63, "band_gap_eV": 0.0, "states_at_fermi_level_per_eV_per_atom": 0.5, "unenhanced_sommerfeld_coefficient_mJ_per_K2_per_mol_of_atoms": 1.18, "density_g_per_cm3": 5.53, "volume_Å3_per_atom": 19.91, "magnetic_order": "none", "dimensions_of_bonding": 3, "is_polar": false, "nearest_neighbours_Å": {"Zn–Zn": 2.47, "Mg–Zn": 2.65, "Y–Zn": 3.0}, "neighbours": {"Y": "10 Zn at 3.00 to 3.34 Å and 3 Mg (2 at 3.33 and 1 at 3.45 Å)", "Mg": "6 Zn (2 at 2.65 and 4 at 2.95 Å) and 6 Y (4 at 3.33 and 2 at 3.45 Å)", "Zn1": "4 Zn (1 at 2.47, 2 at 2.62 and 1 at 2.68 Å), 1 Mg at 2.65 Å and 5 Y (2 at 3.00, 1 at 3.13 and 2 at 3.34 Å)", "Zn2": "3 Zn (2 at 2.62 and 1 at 2.68 Å), 2 Mg at 2.95 Å and 5 Y at 3.02 to 3.21 Å"}, "shortest_distances_of_other_pairs_Å": {"Y–Y": 3.79}, "lowest_mixture_of_other_formulas": [{"formula": "YMgZn2", "space_group": "Fm-3m", "share_of_atoms": 0.571, "formation_energy_eV_per_atom": -0.361, "structure_is_from": "the Materials Project"}, {"formula": "YZn2", "space_group": "Imma", "share_of_atoms": 0.429, "formation_energy_eV_per_atom": -0.453, "structure_is_by_analogy": true}], "energy_above_that_mixture_meV_per_atom": 35}, "structure": {"cell": {"a": 10.209, "b": 4.464, "c": 6.404, "beta": 107.26}, "sites": [["Y", "4i", 0.35, 0, 0.241], ["Mg", "2a", 0, 0, 0], ["Zn", "4i", 0.1011, 0, 0.4313], ["Zn", "4i", 0.3449, 0, 0.7396]], "relaxed_in": "r²SCAN", "before_relaxation": {"source": "a calculated one from the Alexandria database", "space_group": "C2/m", "cell": {"a": 10.286, "b": 4.493, "c": 6.477, "beta": 107.7}, "sites": [["Y", "4i", 0.3494, 0, 0.241], ["Mg", "2a", 0, 0, 0], ["Zn", "4i", 0.1011, 0, 0.4312], ["Zn", "4i", 0.3457, 0, 0.7437]]}}, "notes_on_the_results": {"notes": ["No lower state came from starting with parallel or opposed spins."]}, "run_times": {"relaxation_and_ground_state": ["The learned potential PET-MAD, first guess at the structure, which DFT may not use (7 atoms): 11 s on 4 vCPUs (Intel Xeon).", "r²SCAN single point, 7 runs (7 atoms): from 9 s (240 k-points, light settings) to 26 s (240 k-points, spin-polarised, light settings) on 4 vCPUs, summing to 2.0 min.", "r²SCAN single point, 5 runs: from 9 s (7 atoms, 648 k-points) to 30 s (14 atoms, 144 k-points, spin-polarised, light settings) on 16 vCPUs, summing to 67 s.", "r²SCAN relaxation, 2 runs (7 atoms): 10 s (648 k-points, 4 steps) and 13 s (288 k-points, 6 steps) on 16 vCPUs.", "r²SCAN single point with band energies (7 atoms, 288 k-points, bands at 432 k-points): 11 s on 16 vCPUs (AMD EPYC).", "Together these used 36 vCPU-minutes."]}}